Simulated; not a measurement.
{"series": "Wet etching by HF, with 4 further water molecules: M(OH)₃–OM(OH)₃", "what_changes": "the element M", "about": "These values are gathered from the members' own records, and the series may have further members that aren't given here. A pair of members is compared in the methods that have both. The methods disagree on it if two put it in opposite orders, each by more than any stated margin, and it's otherwise too close to tell if one is within that margin. Signs are counted likewise. A percentage is null where the mean size is within the margin. Agreement between methods doesn't show that they're right.", "quantities": [{"quantity": "the free-energy barrier at 25 °C, in kJ/mol, as the largest rise from the separate reactants, their complex or an intermediate", "methods_and_checks": ["Each cluster is a free molecule, whose name gives the bond that breaks after a dash, or as atoms 1 and 2 of its SMILES, and one step's rate isn't a film's etch rate. The functionals' values are def2-TZVPD single points by PySCF 2.15.1, in SMD water unless another continuum is named, on B3LYP-D4's structures, which a learned potential proposed, and with B3LYP-D4's vibrations. Any CCSD(T) is Psi4 1.11's DLPNO, with MP2's correction to the basis limit and ωB97M-V's solvation. The separate reactants are the cluster alone, and the etchant with its waters, each at 1 mol/L but for water, which is pure. Every method's barrier is along the path whose top is the lowest found by ωB97M-V, though it may start from a minimum beside that path, and every method's highest free energy is on that same path, which needn't be the lowest by the other methods. These calculations missed their check against measurements. ωB97M-V's barriers are 13 kJ/mol (17%) off on average for molecules in water, and order 49 of 53 clearly different pairs rightly, but its differences are about as far off as the measured ones are large. Against films' etch rates it's 27 kJ/mol (30%) off for Si, Ge and their compounds, and 44 (54%) too low for metals' oxides. It orders only 24 of 35 clear pairs of films rightly, and wrongly makes nitride faster than silica in dilute HF, and Ge slower than Si in H₂O₂.", {"for": ["Sn(OH)₃–OSn(OH)₃", "Ti(OH)₃–OTi(OH)₃", "Zr(OH)₃–OZr(OH)₃", "Hf(OH)₃–OHf(OH)₃"], "about": "A metal starts with at most four neighbours here, fewer than it has in many solids, and so may react far more easily than its film. Its levels include its uptake of water, which is taken to be fast, so they aren't like for like with a nonmetal's. It can take up only the case's own few waters, which it shares with any second metal, so it may still have too few."}], "members": [{"member": "Si(OH)₃–OSi(OH)₃", "note": "Associative.", "ωB97M-V": 56.8, "PBE0-D3(BJ)": 54.3, "r²SCAN-D4": 46.6, "LC-ωPBE-D3(BJ)": 60.0, "ωB97M-V in C-PCM": 63.2}, {"member": "Ge(OH)₃–OGe(OH)₃", "note": "Associative.", "ωB97M-V": 35.7, "PBE0-D3(BJ)": 37.5, "r²SCAN-D4": 31.1, "LC-ωPBE-D3(BJ)": 40.7, "ωB97M-V in C-PCM": 51.0}, {"member": "Sn(OH)₃–OSn(OH)₃", "note": "Binding first.", "ωB97M-V": 56.2, "PBE0-D3(BJ)": 54.8, "r²SCAN-D4": 57.7, "LC-ωPBE-D3(BJ)": 59.9, "ωB97M-V in C-PCM": 62.8}, {"member": "Ti(OH)₃–OTi(OH)₃", "note": "Binding first.", "ωB97M-V": 41.9, "PBE0-D3(BJ)": 42.3, "r²SCAN-D4": 48.9, "LC-ωPBE-D3(BJ)": 32.6, "ωB97M-V in C-PCM": 51.9}, {"member": "Zr(OH)₃–OZr(OH)₃", "note": "Binding first.", "ωB97M-V": 55.9, "PBE0-D3(BJ)": 47.1, "r²SCAN-D4": 46.6, "LC-ωPBE-D3(BJ)": 52.3, "ωB97M-V in C-PCM": 67.3}, {"member": "Hf(OH)₃–OHf(OH)₃", "note": "Binding first.", "ωB97M-V": 55.3, "PBE0-D3(BJ)": 48.4, "r²SCAN-D4": 48.1, "LC-ωPBE-D3(BJ)": 54.6}]}, {"quantity": "the path's highest free energy above the separate reactants at 25 °C, in kJ/mol", "methods_and_checks": ["Each cluster is a free molecule, whose name gives the bond that breaks after a dash, or as atoms 1 and 2 of its SMILES, and one step's rate isn't a film's etch rate. The functionals' values are def2-TZVPD single points by PySCF 2.15.1, in SMD water unless another continuum is named, on B3LYP-D4's structures, which a learned potential proposed, and with B3LYP-D4's vibrations. Any CCSD(T) is Psi4 1.11's DLPNO, with MP2's correction to the basis limit and ωB97M-V's solvation. The separate reactants are the cluster alone, and the etchant with its waters, each at 1 mol/L but for water, which is pure. Every method's barrier is along the path whose top is the lowest found by ωB97M-V, though it may start from a minimum beside that path, and every method's highest free energy is on that same path, which needn't be the lowest by the other methods. These calculations missed their check against measurements. ωB97M-V's barriers are 13 kJ/mol (17%) off on average for molecules in water, and order 49 of 53 clearly different pairs rightly, but its differences are about as far off as the measured ones are large. Against films' etch rates it's 27 kJ/mol (30%) off for Si, Ge and their compounds, and 44 (54%) too low for metals' oxides. It orders only 24 of 35 clear pairs of films rightly, and wrongly makes nitride faster than silica in dilute HF, and Ge slower than Si in H₂O₂.", {"for": ["Sn(OH)₃–OSn(OH)₃", "Ti(OH)₃–OTi(OH)₃", "Zr(OH)₃–OZr(OH)₃", "Hf(OH)₃–OHf(OH)₃"], "about": "A metal starts with at most four neighbours here, fewer than it has in many solids, and so may react far more easily than its film. Its levels include its uptake of water, which is taken to be fast, so they aren't like for like with a nonmetal's. It can take up only the case's own few waters, which it shares with any second metal, so it may still have too few."}], "members": [{"member": "Si(OH)₃–OSi(OH)₃", "ωB97M-V": 56.8, "PBE0-D3(BJ)": 54.3, "r²SCAN-D4": 46.6, "LC-ωPBE-D3(BJ)": 60.0, "ωB97M-V in C-PCM": 63.2}, {"member": "Ge(OH)₃–OGe(OH)₃", "ωB97M-V": 34.0, "PBE0-D3(BJ)": 37.5, "r²SCAN-D4": 22.2, "LC-ωPBE-D3(BJ)": 40.7, "ωB97M-V in C-PCM": 51.0}, {"member": "Sn(OH)₃–OSn(OH)₃", "ωB97M-V": -66.9, "PBE0-D3(BJ)": -50.1, "r²SCAN-D4": -78.2, "LC-ωPBE-D3(BJ)": -62.6, "ωB97M-V in C-PCM": -73.6}, {"member": "Ti(OH)₃–OTi(OH)₃", "ωB97M-V": 6.2, "PBE0-D3(BJ)": 26.7, "r²SCAN-D4": 2.2, "LC-ωPBE-D3(BJ)": 15.8, "ωB97M-V in C-PCM": 5.7}, {"member": "Zr(OH)₃–OZr(OH)₃", "ωB97M-V": -61.9, "PBE0-D3(BJ)": -39.7, "r²SCAN-D4": -63.1, "LC-ωPBE-D3(BJ)": -55.7, "ωB97M-V in C-PCM": -91.4}, {"member": "Hf(OH)₃–OHf(OH)₃", "ωB97M-V": -81.6, "PBE0-D3(BJ)": -57.1, "r²SCAN-D4": -79.3, "LC-ωPBE-D3(BJ)": -78.0, "ωB97M-V in C-PCM": -109.8}], "agreement": {"margin": 4.0, "all methods": {"on_each_member's_sign": {"agree": 5, "disagree": 0, "too_close_to_tell": 1}, "on_each_pair's_order": {"agree": 13, "disagree": 1, "too_close_to_tell": 1}}, "PBE0-D3(BJ) against ωB97M-V": {"on_each_member's_sign": {"agree": 6, "disagree": 0}, "on_each_pair's_order": {"agree": 15, "disagree": 0}, "mean_difference": 14.2, "mean_absolute_difference_as_percent_of_the_mean_size": 29.3, "mean_absolute_difference_in_changes_between_members_as_percent_of_their_mean_size": 18.3}, "r²SCAN-D4 against ωB97M-V": {"on_each_member's_sign": {"agree": 5, "disagree": 0, "too_close_to_tell": 1}, "on_each_pair's_order": {"agree": 14, "disagree": 0, "too_close_to_tell": 1}, "mean_difference": -6.03, "mean_absolute_difference_as_percent_of_the_mean_size": 13.3, "mean_absolute_difference_in_changes_between_members_as_percent_of_their_mean_size": 10.1}, "LC-ωPBE-D3(BJ) against ωB97M-V": {"on_each_member's_sign": {"agree": 6, "disagree": 0}, "on_each_pair's_order": {"agree": 15, "disagree": 0}, "mean_difference": 5.6, "mean_absolute_difference_as_percent_of_the_mean_size": 10.9, "mean_absolute_difference_in_changes_between_members_as_percent_of_their_mean_size": 4.1}, "ωB97M-V in C-PCM against ωB97M-V": {"on_each_member's_sign": {"agree": 6, "disagree": 0}, "on_each_pair's_order": {"agree": 14, "disagree": 1}, "mean_difference": -6.92, "mean_absolute_difference_as_percent_of_the_mean_size": 28.7, "mean_absolute_difference_in_changes_between_members_as_percent_of_their_mean_size": 32.2}}}, {"quantity": "the free energy of the whole reaction with the neutral reagent, between separate molecules with no explicit water at 25 °C, in kJ/mol", "methods_and_checks": ["Each cluster is a free molecule, whose name gives the bond that breaks after a dash, or as atoms 1 and 2 of its SMILES, and one step's rate isn't a film's etch rate. The functionals' values are def2-TZVPD single points by PySCF 2.15.1, in SMD water unless another continuum is named, on B3LYP-D4's structures, which a learned potential proposed, and with B3LYP-D4's vibrations. Any CCSD(T) is Psi4 1.11's DLPNO, with MP2's correction to the basis limit and ωB97M-V's solvation. The separate reactants are the cluster alone, and the etchant with its waters, each at 1 mol/L but for water, which is pure.", "Against eight measured equilibria, ωB97M-V's net reactions are 28 kJ/mol (109%) too favourable for the four in which HF replaces a borate's OH, and 6 (47%) off on average for the rest.", "Against the NBS tables (Wagman et al., J. Phys. Chem. Ref. Data 11, Suppl. 2, 1982), ωB97M-V in SMD hydrates a lone HF 14 kJ/mol (43%) too weakly, and a water 4 kJ/mol (16%) too strongly, which by itself makes the side with HF too high."], "members": [{"member": "Si(OH)₃–OSi(OH)₃", "ωB97M-V": -34.1, "PBE0-D3(BJ)": -32.7, "r²SCAN-D4": -37.0, "LC-ωPBE-D3(BJ)": -31.2, "CCSD(T)": -33.4, "ωB97M-V in C-PCM": -30.8}, {"member": "Ge(OH)₃–OGe(OH)₃", "ωB97M-V": -29.3, "PBE0-D3(BJ)": -27.7, "r²SCAN-D4": -31.4, "LC-ωPBE-D3(BJ)": -28.6, "CCSD(T)": -25.0, "ωB97M-V in C-PCM": -22.6}, {"member": "Sn(OH)₃–OSn(OH)₃", "ωB97M-V": -36.4, "PBE0-D3(BJ)": -34.4, "r²SCAN-D4": -37.4, "LC-ωPBE-D3(BJ)": -36.9, "CCSD(T)": -28.8, "ωB97M-V in C-PCM": -29.8}, {"member": "Ti(OH)₃–OTi(OH)₃", "ωB97M-V": -37.7, "PBE0-D3(BJ)": -33.2, "r²SCAN-D4": -36.6, "LC-ωPBE-D3(BJ)": -39.4, "CCSD(T)": -19.1, "ωB97M-V in C-PCM": -35.1}, {"member": "Zr(OH)₃–OZr(OH)₃", "ωB97M-V": -51.7, "PBE0-D3(BJ)": -47.3, "r²SCAN-D4": -50.2, "LC-ωPBE-D3(BJ)": -54.2, "CCSD(T)": -39.8, "ωB97M-V in C-PCM": -50.4}, {"member": "Hf(OH)₃–OHf(OH)₃", "ωB97M-V": -49.7, "PBE0-D3(BJ)": -47.3, "r²SCAN-D4": -50.1, "LC-ωPBE-D3(BJ)": -52.9, "CCSD(T)": -40.8, "ωB97M-V in C-PCM": -46.7}], "agreement": {"margin": 4.0, "all methods": {"on_each_member's_sign": {"agree": 6, "disagree": 0}, "on_each_pair's_order": {"agree": 8, "disagree": 4, "too_close_to_tell": 3}}, "PBE0-D3(BJ) against ωB97M-V": {"on_each_member's_sign": {"agree": 6, "disagree": 0}, "on_each_pair's_order": {"agree": 11, "disagree": 0, "too_close_to_tell": 4}, "mean_difference": 2.72, "mean_absolute_difference_as_percent_of_the_mean_size": 6.8, "mean_absolute_difference_in_changes_between_members_as_percent_of_their_mean_size": 15.2}, "r²SCAN-D4 against ωB97M-V": {"on_each_member's_sign": {"agree": 6, "disagree": 0}, "on_each_pair's_order": {"agree": 11, "disagree": 0, "too_close_to_tell": 4}, "mean_difference": -0.633, "mean_absolute_difference_as_percent_of_the_mean_size": 3.8, "mean_absolute_difference_in_changes_between_members_as_percent_of_their_mean_size": 20.1}, "LC-ωPBE-D3(BJ) against ωB97M-V": {"on_each_member's_sign": {"agree": 6, "disagree": 0}, "on_each_pair's_order": {"agree": 10, "disagree": 0, "too_close_to_tell": 5}, "mean_difference": -0.717, "mean_absolute_difference_as_percent_of_the_mean_size": 4.8, "mean_absolute_difference_in_changes_between_members_as_percent_of_their_mean_size": 25.8}, "CCSD(T) against ωB97M-V": {"on_each_member's_sign": {"agree": 6, "disagree": 0}, "on_each_pair's_order": {"agree": 9, "disagree": 1, "too_close_to_tell": 5}, "mean_difference": 8.67, "mean_absolute_difference_as_percent_of_the_mean_size": 21.8, "mean_absolute_difference_in_changes_between_members_as_percent_of_their_mean_size": 71.0}, "ωB97M-V in C-PCM against ωB97M-V": {"on_each_member's_sign": {"agree": 6, "disagree": 0}, "on_each_pair's_order": {"agree": 11, "disagree": 0, "too_close_to_tell": 4}, "mean_difference": 3.92, "mean_absolute_difference_as_percent_of_the_mean_size": 9.8, "mean_absolute_difference_in_changes_between_members_as_percent_of_their_mean_size": 24.5}}}]}